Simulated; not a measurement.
{"material": "In in Ru", "family": "solutes and basal stacking faults in ruthenium and titanium", "design": {"metal": "Ru", "solute": "In"}, "subject": "A solute's effect on the basal stacking fault I₂ of an hcp metal", "method": "The DFT code: r²SCAN with PAW at 420 eV and Gaussian smearing of 0.2 eV, extrapolated to none. Periodic stacks of six basal layers of four atoms, with and without the intrinsic fault I₂, have their atoms relaxed in a fixed cell, on a mesh of 17×17×6 k-points in Ru and 15×15×6 in Ti. A solute's volume comes from the stress in a crystal of 96 atoms, which the learned potential PET-OMat (for Ru) or PET-MAD (for Ti) relaxes first. V, Cr, Mn, Fe and Co are given a starting spin. If that potential finds that a rattle lowers any stack with the solute, all four start from its rattled minima, on a coarser mesh.", "check_against_measurements": {"summary": "No measured slope was found for any hcp metal, so the checks are on others. Five solutes' slopes in Cu and Ag were off by 60% of their size, and the ratio between two pure fcc metals' faults by about 30%. A sixth slope, of Mg in Al (Kritzinger 1967), whose measured change is within its own error, was missed by 36 mJ/m² for each at.%. The one hcp metal with a measured fault, Co, came out with the wrong sign (−75 mJ/m², against 27, Korner 1983), and so isn't offered.", "properties": {"slope of the stacking-fault energy": {"bar": "unchecked", "least_change_taken_as_resolved": "20 mJ/m² per at.%"}}}, "limits": "All is at 0 K. The solute takes the place of a metal atom and lies at random, so it doesn't gather at the fault, and whether it would dissolve or precipitate isn't tested. Each solute has six images of itself two bond lengths away in its layer, with their spins parallel, and the slope is that between 0 and 4.2 at.%. A solute with spin starts from one state in each cell, and no lower one is sought.", "values": [{"property": "volume that one dissolved atom adds", "value": 5.855, "unit": "Å³"}, {"property": "stacking-fault energy of the pure metal", "value": 702.062, "unit": "mJ/m²"}, {"property": "slope of the stacking-fault energy", "value": -44.709, "unit": "mJ/m² per at.%"}], "report": "Ru is hcp here, with a = 2.704 Å, c = 4.262 Å and a bulk modulus of 339 GPa.\nIn the grain, In (in place of one Ru, 12 neighbours at 2.72–2.76 Å and the next at 3.78) changes the volume by +5.86 Å³, or +43% of one Ru atom's. The learned potential PET-OMat relaxed that cell, and r²SCAN relaxed it further.\nAt 0 K, the intrinsic stacking fault of pure Ru costs 702.1 mJ/m². With In as a quarter of the first, second or third layer from the fault, it costs 356.9, 489.0 or 701.3. Their mean, 515.8, stands for a random solution of 4.2 at.%, at that solution's own volume, so each at.% changes the fault's energy by -44.71 mJ/m².", "cells": [{"cell": "clean grain", "k_mesh": [5, 5, 5], "energy_eV": -565507.420461315, "stress_GPa": [[-0.1759, 0.0, -0.0], [0.0, -0.1759, -0.0], [-0.0, -0.0, -0.1115]], "total_site_moment_bohr_magnetons": 0.0, "start_made_by": "the ideal lattice", "start_angstrom": {"symbols": ["Ru", "Ru", "Ru", "Ru", "Ru", "Ru", "Ru", "Ru", "Ru", "Ru", "Ru", "Ru", "Ru", "Ru", "Ru", "Ru", "Ru", "Ru", "Ru", "Ru", "Ru", "Ru", "Ru", "Ru", "Ru", "Ru", "Ru", "Ru", "Ru", "Ru", "Ru", "Ru", "Ru", "Ru", "Ru", "Ru", "Ru", "Ru", "Ru", "Ru", "Ru", "Ru", "Ru", "Ru", "Ru", "Ru", "Ru", "Ru", "Ru", "Ru", "Ru", "Ru", "Ru", "Ru", "Ru", "Ru", "Ru", "Ru", "Ru", "Ru", "Ru", "Ru", "Ru", "Ru", "Ru", "Ru", "Ru", "Ru", "Ru", "Ru", "Ru", "Ru", "Ru", "Ru", "Ru", "Ru", "Ru", "Ru", "Ru", "Ru", "Ru", "Ru", "Ru", "Ru", "Ru", "Ru", "Ru", "Ru", "Ru", "Ru", "Ru", "Ru", "Ru", "Ru", "Ru", "Ru"], "cell": [[10.8148, 0.0, 0.0], [-5.4074, 9.365892, 0.0], [0.0, 0.0, 12.7848]], "positions": [[0.0, 0.0, 0.0], [0.0, 1.560982, 2.1308], [0.0, 0.0, 4.2616], [0.0, 1.560982, 6.3924], [0.0, 0.0, 8.5232], [0.0, 1.560982, 10.654], [-1.35185, 2.341473, 0.0], [-1.35185, 3.902455, 2.1308], [-1.35185, 2.341473, 4.2616], [-1.35185, 3.902455, 6.3924], [-1.35185, 2.341473, 8.5232], [-1.35185, 3.902455, 10.654], [-2.7037, 4.682946, 0.0], [-2.7037, 6.243928, 2.1308], [-2.7037, 4.682946, 4.2616], [-2.7037, 6.243928, 6.3924], [-2.7037, 4.682946, 8.5232], [-2.7037, 6.243928, 10.654], [-4.05555, 7.024419, 0.0], [-4.05555, 8.585401, 2.1308], [-4.05555, 7.024419, 4.2616], [-4.05555, 8.585401, 6.3924], [-4.05555, 7.024419, 8.5232], [-4.05555, 8.585401, 10.654], [2.7037, 0.0, 0.0], [2.7037, 1.560982, 2.1308], [2.7037, 0.0, 4.2616], [2.7037, 1.560982, 6.3924], [2.7037, 0.0, 8.5232], [2.7037, 1.560982, 10.654], [1.35185, 2.341473, 0.0], [1.35185, 3.902455, 2.1308], [1.35185, 2.341473, 4.2616], [1.35185, 3.902455, 6.3924], [1.35185, 2.341473, 8.5232], [1.35185, 3.902455, 10.654], [0.0, 4.682946, 0.0], [0.0, 6.243928, 2.1308], [0.0, 4.682946, 4.2616], [0.0, 6.243928, 6.3924], [0.0, 4.682946, 8.5232], [0.0, 6.243928, 10.654], [-1.35185, 7.024419, 0.0], [-1.35185, 8.585401, 2.1308], [-1.35185, 7.024419, 4.2616], [-1.35185, 8.585401, 6.3924], [-1.35185, 7.024419, 8.5232], [-1.35185, 8.585401, 10.654], [5.4074, 0.0, 0.0], [5.4074, 1.560982, 2.1308], [5.4074, 0.0, 4.2616], [5.4074, 1.560982, 6.3924], [5.4074, 0.0, 8.5232], [5.4074, 1.560982, 10.654], [4.05555, 2.341473, 0.0], [4.05555, 3.902455, 2.1308], [4.05555, 2.341473, 4.2616], [4.05555, 3.902455, 6.3924], [4.05555, 2.341473, 8.5232], [4.05555, 3.902455, 10.654], [2.7037, 4.682946, 0.0], [2.7037, 6.243928, 2.1308], [2.7037, 4.682946, 4.2616], [2.7037, 6.243928, 6.3924], [2.7037, 4.682946, 8.5232], [2.7037, 6.243928, 10.654], [1.35185, 7.024419, 0.0], [1.35185, 8.585401, 2.1308], [1.35185, 7.024419, 4.2616], [1.35185, 8.585401, 6.3924], [1.35185, 7.024419, 8.5232], [1.35185, 8.585401, 10.654], [8.1111, 0.0, 0.0], [8.1111, 1.560982, 2.1308], [8.1111, 0.0, 4.2616], [8.1111, 1.560982, 6.3924], [8.1111, 0.0, 8.5232], [8.1111, 1.560982, 10.654], [6.75925, 2.341473, 0.0], [6.75925, 3.902455, 2.1308], [6.75925, 2.341473, 4.2616], [6.75925, 3.902455, 6.3924], [6.75925, 2.341473, 8.5232], [6.75925, 3.902455, 10.654], [5.4074, 4.682946, 0.0], [5.4074, 6.243928, 2.1308], [5.4074, 4.682946, 4.2616], [5.4074, 6.243928, 6.3924], [5.4074, 4.682946, 8.5232], [5.4074, 6.243928, 10.654], [4.05555, 7.024419, 0.0], [4.05555, 8.585401, 2.1308], [4.05555, 7.024419, 4.2616], [4.05555, 8.585401, 6.3924], [4.05555, 7.024419, 8.5232], [4.05555, 8.585401, 10.654]]}, "relaxed_by_dft_angstrom": {"symbols": ["Ru", "Ru", "Ru", "Ru", "Ru", "Ru", "Ru", "Ru", "Ru", "Ru", "Ru", "Ru", "Ru", "Ru", "Ru", "Ru", "Ru", "Ru", "Ru", "Ru", "Ru", "Ru", "Ru", "Ru", "Ru", "Ru", "Ru", "Ru", "Ru", "Ru", "Ru", "Ru", "Ru", "Ru", "Ru", "Ru", "Ru", "Ru", "Ru", "Ru", "Ru", "Ru", "Ru", "Ru", "Ru", "Ru", "Ru", "Ru", "Ru", "Ru", "Ru", "Ru", "Ru", "Ru", "Ru", "Ru", "Ru", "Ru", "Ru", "Ru", "Ru", "Ru", "Ru", "Ru", "Ru", "Ru", "Ru", "Ru", "Ru", "Ru", "Ru", "Ru", "Ru", "Ru", "Ru", "Ru", "Ru", "Ru", "Ru", "Ru", "Ru", "Ru", "Ru", "Ru", "Ru", "Ru", "Ru", "Ru", "Ru", "Ru", "Ru", "Ru", "Ru", "Ru", "Ru", "Ru"], "cell": [[10.8148, 0.0, 0.0], [-5.4074, 9.365892, 0.0], [0.0, 0.0, 12.7848]], "positions": [[-0.0, -0.0, -0.0], [0.0, 1.560982, 2.1308], [-0.0, -0.0, 4.2616], [0.0, 1.560982, 6.3924], [-0.0, -0.0, 8.5232], [0.0, 1.560982, 10.654], [-1.35185, 2.341473, -0.0], [-1.35185, 3.902455, 2.1308], [-1.35185, 2.341473, 4.2616], [-1.35185, 3.902455, 6.3924], [-1.35185, 2.341473, 8.5232], [-1.35185, 3.902455, 10.654], [-2.7037, 4.682946, -0.0], [-2.7037, 6.243928, 2.1308], [-2.7037, 4.682946, 4.2616], [-2.7037, 6.243928, 6.3924], [-2.7037, 4.682946, 8.5232], [-2.7037, 6.243928, 10.654], [-4.05555, 7.024419, -0.0], [-4.05555, 8.585401, 2.1308], [-4.05555, 7.024419, 4.2616], [-4.05555, 8.585401, 6.3924], [-4.05555, 7.024419, 8.5232], [-4.05555, 8.585401, 10.654], [2.7037, -0.0, -0.0], [2.7037, 1.560982, 2.1308], [2.7037, -0.0, 4.2616], [2.7037, 1.560982, 6.3924], [2.7037, -0.0, 8.5232], [2.7037, 1.560982, 10.654], [1.35185, 2.341473, -0.0], [1.35185, 3.902455, 2.1308], [1.35185, 2.341473, 4.2616], [1.35185, 3.902455, 6.3924], [1.35185, 2.341473, 8.5232], [1.35185, 3.902455, 10.654], [-0.0, 4.682946, -0.0], [0.0, 6.243928, 2.1308], [-0.0, 4.682946, 4.2616], [0.0, 6.243928, 6.3924], [-0.0, 4.682946, 8.5232], [0.0, 6.243928, 10.654], [-1.35185, 7.024419, -0.0], [-1.35185, 8.585401, 2.1308], [-1.35185, 7.024419, 4.2616], [-1.35185, 8.585401, 6.3924], [-1.35185, 7.024419, 8.5232], [-1.35185, 8.585401, 10.654], [5.4074, -0.0, -0.0], [5.4074, 1.560982, 2.1308], [5.4074, -0.0, 4.2616], [5.4074, 1.560982, 6.3924], [5.4074, -0.0, 8.5232], [5.4074, 1.560982, 10.654], [4.05555, 2.341473, -0.0], [4.05555, 3.902455, 2.1308], [4.05555, 2.341473, 4.2616], [4.05555, 3.902455, 6.3924], [4.05555, 2.341473, 8.5232], [4.05555, 3.902455, 10.654], [2.7037, 4.682946, -0.0], [2.7037, 6.243928, 2.1308], [2.7037, 4.682946, 4.2616], [2.7037, 6.243928, 6.3924], [2.7037, 4.682946, 8.5232], [2.7037, 6.243928, 10.654], [1.35185, 7.024419, -0.0], [1.35185, 8.585401, 2.1308], [1.35185, 7.024419, 4.2616], [1.35185, 8.585401, 6.3924], [1.35185, 7.024419, 8.5232], [1.35185, 8.585401, 10.654], [8.1111, -0.0, -0.0], [8.1111, 1.560982, 2.1308], [8.1111, -0.0, 4.2616], [8.1111, 1.560982, 6.3924], [8.1111, -0.0, 8.5232], [8.1111, 1.560982, 10.654], [6.75925, 2.341473, -0.0], [6.75925, 3.902455, 2.1308], [6.75925, 2.341473, 4.2616], [6.75925, 3.902455, 6.3924], [6.75925, 2.341473, 8.5232], [6.75925, 3.902455, 10.654], [5.4074, 4.682946, -0.0], [5.4074, 6.243928, 2.1308], [5.4074, 4.682946, 4.2616], [5.4074, 6.243928, 6.3924], [5.4074, 4.682946, 8.5232], [5.4074, 6.243928, 10.654], [4.05555, 7.024419, -0.0], [4.05555, 8.585401, 2.1308], [4.05555, 7.024419, 4.2616], [4.05555, 8.585401, 6.3924], [4.05555, 7.024419, 8.5232], [4.05555, 8.585401, 10.654]]}}, {"cell": "grain with one In", "site": "in place of one Ru, 12 neighbours at 2.72–2.76 Å and the next at 3.78", "energy_from_the_grain_eV": 0.0, "k_mesh": [5, 5, 5], "energy_eV": -565227.5072030849, "stress_GPa": [[-1.4985, -0.0, -0.0], [-0.0, -1.4985, -0.0], [-0.0, -0.0, -2.0635]], "total_site_moment_bohr_magnetons": 0.0, "start_made_by": "relaxation in the learned potential PET-OMat", "start_angstrom": {"symbols": ["In", "Ru", "Ru", "Ru", "Ru", "Ru", "Ru", "Ru", "Ru", "Ru", "Ru", "Ru", "Ru", "Ru", "Ru", "Ru", "Ru", "Ru", "Ru", "Ru", "Ru", "Ru", "Ru", "Ru", "Ru", "Ru", "Ru", "Ru", "Ru", "Ru", "Ru", "Ru", "Ru", "Ru", "Ru", "Ru", "Ru", "Ru", "Ru", "Ru", "Ru", "Ru", "Ru", "Ru", "Ru", "Ru", "Ru", "Ru", "Ru", "Ru", "Ru", "Ru", "Ru", "Ru", "Ru", "Ru", "Ru", "Ru", "Ru", "Ru", "Ru", "Ru", "Ru", "Ru", "Ru", "Ru", "Ru", "Ru", "Ru", "Ru", "Ru", "Ru", "Ru", "Ru", "Ru", "Ru", "Ru", "Ru", "Ru", "Ru", "Ru", "Ru", "Ru", "Ru", "Ru", "Ru", "Ru", "Ru", "Ru", "Ru", "Ru", "Ru", "Ru", "Ru", "Ru", "Ru"], "cell": [[10.8148, 0.0, 0.0], [-5.4074, 9.365892, 0.0], [0.0, 0.0, 12.7848]], "positions": [[0.000944, 0.003896, 0.004883], [0.000944, 1.601398, 2.204539], [0.000944, 0.003896, 4.262425], [0.000944, 1.562928, 6.397283], [0.000944, 0.003896, 8.532142], [0.000944, 1.601398, 10.590028], [-1.390171, 2.395336, 0.004883], [-1.352828, 3.909331, 2.146451], [-1.359302, 2.35156, 4.281177], [-1.350954, 3.910808, 6.397283], [-1.359302, 2.35156, 8.513389], [-1.352828, 3.909331, 10.648115], [-2.693773, 4.692028, 0.004883], [-2.701136, 6.24467, 2.146451], [-2.703494, 4.686416, 4.269636], [-2.69892, 6.245554, 6.397283], [-2.703494, 4.686416, 8.52493], [-2.701136, 6.24467, 10.648115], [-4.030966, 6.969327, 0.004883], [-4.022979, 8.571038, 2.204539], [-4.053443, 7.017949, 4.281177], [-4.056295, 8.590272, 6.397283], [-4.053443, 7.017949, 8.513389], [-4.022979, 8.571038, 10.590028], [2.767549, 0.012918, 0.004883], [2.70106, 1.562809, 2.13793], [2.714203, 0.008072, 4.281177], [2.706228, 1.565793, 6.397283], [2.714203, 0.008072, 8.513389], [2.70106, 1.562809, 10.656637], [1.39206, 2.395336, 0.004883], [1.354716, 3.909331, 2.146451], [1.36119, 2.35156, 4.281177], [1.352842, 3.910808, 6.397283], [1.36119, 2.35156, 8.513389], [1.354716, 3.909331, 10.648115], [0.000944, 4.680982, 0.004883], [0.000944, 6.247824, 2.135521], [0.000944, 4.690306, 4.267727], [0.000944, 6.247824, 6.397283], [0.000944, 4.690306, 8.526839], [0.000944, 6.247824, 10.659045], [-1.355981, 7.031245, 0.004883], [-1.347365, 8.589472, 2.146451], [-1.347907, 7.026584, 4.267727], [-1.347022, 8.587111, 6.397283], [-1.347907, 7.026584, 8.526839], [-1.347365, 8.589472, 10.648115], [5.408344, -0.006476, 0.004883], [5.408344, 1.565523, 2.138964], [5.408344, 0.004749, 4.269636], [5.408344, 1.567227, 6.397283], [5.408344, 0.004749, 8.52493], [5.408344, 1.565523, 10.655602], [4.054768, 2.344373, 0.004883], [4.057052, 3.906029, 2.138964], [4.055105, 2.344568, 4.266312], [4.058528, 3.905177, 6.397283], [4.055105, 2.344568, 8.528254], [4.057052, 3.906029, 10.655602], [2.695662, 4.692028, 0.004883], [2.703025, 6.24467, 2.146451], [2.705383, 4.686416, 4.269636], [2.700809, 6.245554, 6.397283], [2.705383, 4.686416, 8.52493], [2.703025, 6.24467, 10.648115], [1.357869, 7.031245, 0.004883], [1.349253, 8.589472, 2.146451], [1.349795, 7.026584, 4.267727], [1.34891, 8.587111, 6.397283], [1.349795, 7.026584, 8.526839], [1.349253, 8.589472, 10.648115], [8.049139, 0.012918, 0.004883], [8.115628, 1.562809, 2.13793], [8.102485, 0.008072, 4.281177], [8.110461, 1.565793, 6.397283], [8.102485, 0.008072, 8.513389], [8.115628, 1.562809, 10.656637], [6.76192, 2.344373, 0.004883], [6.759636, 3.906029, 2.138964], [6.761583, 2.344568, 4.266312], [6.75816, 3.905177, 6.397283], [6.761583, 2.344568, 8.528254], [6.759636, 3.906029, 10.655602], [5.408344, 4.688835, 0.004883], [5.408344, 6.251963, 2.13793], [5.408344, 4.688446, 4.266312], [5.408344, 6.245996, 6.397283], [5.408344, 4.688446, 8.528254], [5.408344, 6.251963, 10.656637], [4.032855, 6.969327, 0.004883], [4.024867, 8.571038, 2.204539], [4.055331, 7.017949, 4.281177], [4.058183, 8.590272, 6.397283], [4.055331, 7.017949, 8.513389], [4.024867, 8.571038, 10.590028]]}, "relaxed_by_dft_angstrom": {"symbols": ["In", "Ru", "Ru", "Ru", "Ru", "Ru", "Ru", "Ru", "Ru", "Ru", "Ru", "Ru", "Ru", "Ru", "Ru", "Ru", "Ru", "Ru", "Ru", "Ru", "Ru", "Ru", "Ru", "Ru", "Ru", "Ru", "Ru", "Ru", "Ru", "Ru", "Ru", "Ru", "Ru", "Ru", "Ru", "Ru", "Ru", "Ru", "Ru", "Ru", "Ru", "Ru", "Ru", "Ru", "Ru", "Ru", "Ru", "Ru", "Ru", "Ru", "Ru", "Ru", "Ru", "Ru", "Ru", "Ru", "Ru", "Ru", "Ru", "Ru", "Ru", "Ru", "Ru", "Ru", "Ru", "Ru", "Ru", "Ru", "Ru", "Ru", "Ru", "Ru", "Ru", "Ru", "Ru", "Ru", "Ru", "Ru", "Ru", "Ru", "Ru", "Ru", "Ru", "Ru", "Ru", "Ru", "Ru", "Ru", "Ru", "Ru", "Ru", "Ru", "Ru", "Ru", "Ru", "Ru"], "cell": [[10.8148, 0.0, 0.0], [-5.4074, 9.365892, 0.0], [0.0, 0.0, 12.7848]], "positions": [[0.000944, 0.003896, 0.004883], [0.000944, 1.59979, 2.207775], [0.000944, 0.003896, 4.268394], [0.000944, 1.566225, 6.397283], [0.000944, 0.003896, 8.526172], [0.000944, 1.59979, 10.586791], [-1.386592, 2.39466, 0.004883], [-1.353795, 3.907891, 2.145221], [-1.360602, 2.352871, 4.279091], [-1.352331, 3.910189, 6.397283], [-1.360602, 2.352871, 8.515475], [-1.353795, 3.907891, 10.649345], [-2.696004, 4.69074, 0.004883], [-2.702867, 6.244553, 2.145221], [-2.704192, 4.686013, 4.270122], [-2.700145, 6.244672, 6.397283], [-2.704192, 4.686013, 8.524444], [-2.702867, 6.244553, 10.649345], [-4.029762, 6.972765, 0.004883], [-4.024371, 8.571841, 2.207775], [-4.052957, 7.016167, 4.279091], [-4.05344, 8.588624, 6.397283], [-4.052957, 7.016167, 8.515475], [-4.024371, 8.571841, 10.586791], [2.765174, 0.010156, 0.004883], [2.70166, 1.563156, 2.135933], [2.715989, 0.008543, 4.279091], [2.706446, 1.565919, 6.397283], [2.715989, 0.008543, 8.515475], [2.70166, 1.563156, 10.658633], [1.38848, 2.39466, 0.004883], [1.355683, 3.907891, 2.145221], [1.362491, 2.352871, 4.279091], [1.354219, 3.910189, 6.397283], [1.362491, 2.352871, 8.515475], [1.355683, 3.907891, 10.649345], [0.000944, 4.676743, 0.004883], [0.000944, 6.247824, 2.134463], [0.000944, 4.68857, 4.264613], [0.000944, 6.247824, 6.397283], [0.000944, 4.68857, 8.529953], [0.000944, 6.247824, 10.660103], [-1.359652, 7.033365, 0.004883], [-1.348128, 8.591029, 2.145221], [-1.34941, 7.027452, 4.264613], [-1.34687, 8.588612, 6.397283], [-1.34941, 7.027452, 8.529953], [-1.348128, 8.591029, 10.649345], [5.408344, -0.0039, 0.004883], [5.408344, 1.564717, 2.137849], [5.408344, 0.005555, 4.270122], [5.408344, 1.566779, 6.397283], [5.408344, 0.005555, 8.524444], [5.408344, 1.564717, 10.656718], [4.051117, 2.342265, 0.004883], [4.056354, 3.906432, 2.137849], [4.053833, 2.343833, 4.264184], [4.05814, 3.905401, 6.397283], [4.053833, 2.343833, 8.530383], [4.056354, 3.906432, 10.656718], [2.697892, 4.69074, 0.004883], [2.704755, 6.244553, 2.145221], [2.706081, 4.686013, 4.270122], [2.702033, 6.244672, 6.397283], [2.706081, 4.686013, 8.524444], [2.704755, 6.244553, 10.649345], [1.36154, 7.033365, 0.004883], [1.350016, 8.591029, 2.145221], [1.351298, 7.027452, 4.264613], [1.348758, 8.588612, 6.397283], [1.351298, 7.027452, 8.529953], [1.350016, 8.591029, 10.649345], [8.051514, 0.010156, 0.004883], [8.115028, 1.563156, 2.135933], [8.100699, 0.008543, 4.279091], [8.110242, 1.565919, 6.397283], [8.100699, 0.008543, 8.515475], [8.115028, 1.563156, 10.658633], [6.765571, 2.342265, 0.004883], [6.760334, 3.906432, 2.137849], [6.762855, 2.343833, 4.264184], [6.758548, 3.905401, 6.397283], [6.762855, 2.343833, 8.530383], [6.760334, 3.906432, 10.656718], [5.408344, 4.693051, 0.004883], [5.408344, 6.25127, 2.135933], [5.408344, 4.689915, 4.264184], [5.408344, 6.245743, 6.397283], [5.408344, 4.689915, 8.530383], [5.408344, 6.25127, 10.658633], [4.03165, 6.972765, 0.004883], [4.026259, 8.571841, 2.207775], [4.054846, 7.016167, 4.279091], [4.055328, 8.588624, 6.397283], [4.054846, 7.016167, 8.515475], [4.026259, 8.571841, 10.586791]]}}, {"cell": "close-packed stack, pure, with no fault", "k_mesh": [17, 17, 6], "energy_eV": -141376.86864928063, "stress_GPa": [[-0.0061, -0.0, -0.0], [-0.0, -0.0061, 0.0], [-0.0, 0.0, -0.0593]], "total_site_moment_bohr_magnetons": 0.0, "start_made_by": "the ideal lattice", "start_angstrom": {"symbols": ["Ru", "Ru", "Ru", "Ru", "Ru", "Ru", "Ru", "Ru", "Ru", "Ru", "Ru", "Ru", "Ru", "Ru", "Ru", "Ru", "Ru", "Ru", "Ru", "Ru", "Ru", "Ru", "Ru", "Ru"], "cell": [[5.408, 0.0, 0.0], [2.704, 4.683465, 0.0], [0.0, 0.0, 12.786]], "positions": [[0.0, 0.0, 0.0], [6.76, 3.902888, 2.131], [1.352, 2.341733, 0.0], [5.408, 1.561155, 2.131], [2.704, 0.0, 0.0], [4.056, 3.902888, 2.131], [4.056, 2.341733, 0.0], [2.704, 1.561155, 2.131], [0.0, 0.0, 4.262], [6.76, 3.902888, 6.393], [1.352, 2.341733, 4.262], [5.408, 1.561155, 6.393], [2.704, 0.0, 4.262], [4.056, 3.902888, 6.393], [4.056, 2.341733, 4.262], [2.704, 1.561155, 6.393], [0.0, 0.0, 8.524], [6.76, 3.902888, 10.655], [1.352, 2.341733, 8.524], [5.408, 1.561155, 10.655], [2.704, 0.0, 8.524], [4.056, 3.902888, 10.655], [4.056, 2.341733, 8.524], [2.704, 1.561155, 10.655]]}, "relaxed_by_dft_angstrom": {"symbols": ["Ru", "Ru", "Ru", "Ru", "Ru", "Ru", "Ru", "Ru", "Ru", "Ru", "Ru", "Ru", "Ru", "Ru", "Ru", "Ru", "Ru", "Ru", "Ru", "Ru", "Ru", "Ru", "Ru", "Ru"], "cell": [[5.408, 0.0, 0.0], [2.704, 4.683465, 0.0], [0.0, 0.0, 12.786]], "positions": [[-0.0, 0.0, -0.0], [6.76, 3.902888, 2.131], [1.352, 2.341733, -0.0], [5.408, 1.561155, 2.131], [2.704, 0.0, -0.0], [4.056, 3.902888, 2.131], [4.056, 2.341733, -0.0], [2.704, 1.561155, 2.131], [-0.0, 0.0, 4.262], [6.76, 3.902888, 6.393], [1.352, 2.341733, 4.262], [5.408, 1.561155, 6.393], [2.704, 0.0, 4.262], [4.056, 3.902888, 6.393], [4.056, 2.341733, 4.262], [2.704, 1.561155, 6.393], [-0.0, 0.0, 8.524], [6.76, 3.902888, 10.655], [1.352, 2.341733, 8.524], [5.408, 1.561155, 10.655], [2.704, 0.0, 8.524], [4.056, 3.902888, 10.655], [4.056, 2.341733, 8.524], [2.704, 1.561155, 10.655]]}}, {"cell": "close-packed stack, pure, with a fault", "k_mesh": [17, 17, 6], "energy_eV": -141375.7587891387, "stress_GPa": [[0.8181, -0.0008, 0.0001], [-0.0008, 0.8171, -0.0001], [0.0001, -0.0001, -4.6224]], "total_site_moment_bohr_magnetons": 0.0, "start_made_by": "the ideal lattice", "start_angstrom": {"symbols": ["Ru", "Ru", "Ru", "Ru", "Ru", "Ru", "Ru", "Ru", "Ru", "Ru", "Ru", "Ru", "Ru", "Ru", "Ru", "Ru", "Ru", "Ru", "Ru", "Ru", "Ru", "Ru", "Ru", "Ru"], "cell": [[5.408, 0.0, 0.0], [2.704, 4.683465, 0.0], [-1.352, 0.780578, 12.786]], "positions": [[0.0, 0.0, 0.0], [6.76, 3.902888, 2.131], [1.352, 2.341733, 0.0], [5.408, 1.561155, 2.131], [2.704, 0.0, 0.0], [4.056, 3.902888, 2.131], [4.056, 2.341733, 0.0], [2.704, 1.561155, 2.131], [2.704, 4.683465, 4.262], [1.352, 3.902888, 6.393], [1.352, 2.341733, 4.262], [0.0, 1.561155, 6.393], [5.408, 4.683465, 4.262], [4.056, 3.902888, 6.393], [4.056, 2.341733, 4.262], [2.704, 1.561155, 6.393], [2.704, 4.683465, 8.524], [1.352, 3.902888, 10.655], [1.352, 2.341733, 8.524], [0.0, 1.561155, 10.655], [5.408, 4.683465, 8.524], [4.056, 3.902888, 10.655], [4.056, 2.341733, 8.524], [2.704, 1.561155, 10.655]]}, "relaxed_by_dft_angstrom": {"symbols": ["Ru", "Ru", "Ru", "Ru", "Ru", "Ru", "Ru", "Ru", "Ru", "Ru", "Ru", "Ru", "Ru", "Ru", "Ru", "Ru", "Ru", "Ru", "Ru", "Ru", "Ru", "Ru", "Ru", "Ru"], "cell": [[5.408, 0.0, 0.0], [2.704, 4.683465, 0.0], [-1.352, 0.780578, 12.786]], "positions": [[3.4e-05, -2e-05, 0.042559], [6.760016, 3.902878, 2.158645], [1.352034, 2.341713, 0.042559], [5.408016, 1.561146, 2.158645], [2.704034, -2e-05, 0.042559], [4.056016, 3.902878, 2.158645], [4.056034, 2.341713, 0.042559], [2.704016, 1.561146, 2.158645], [2.704011, 4.683459, 4.260442], [1.351989, 3.902894, 6.394558], [1.352011, 2.341726, 4.260442], [-1.1e-05, 1.561162, 6.394558], [5.408011, 4.683459, 4.260442], [4.055989, 3.902894, 6.394558], [4.056011, 2.341726, 4.260442], [2.703989, 1.561162, 6.394558], [2.703984, 4.683475, 8.496355], [1.351966, 3.902908, 10.612441], [1.351984, 2.341742, 8.496355], [-3.4e-05, 1.561175, 10.612441], [5.407984, 4.683475, 8.496355], [4.055966, 3.902908, 10.612441], [4.055984, 2.341742, 8.496355], [2.703966, 1.561175, 10.612441]]}}, {"cell": "close-packed stack, one In, with no fault", "k_mesh": [17, 17, 6], "energy_eV": -141096.61405992022, "stress_GPa": [[0.3316, -0.0, -0.0], [-0.0, 0.3316, -0.0], [-0.0, -0.0, -1.499]], "total_site_moment_bohr_magnetons": 0.0, "start_made_by": "the ideal lattice", "start_angstrom": {"symbols": ["In", "Ru", "Ru", "Ru", "Ru", "Ru", "Ru", "Ru", "Ru", "Ru", "Ru", "Ru", "Ru", "Ru", "Ru", "Ru", "Ru", "Ru", "Ru", "Ru", "Ru", "Ru", "Ru", "Ru"], "cell": [[5.44, 0.0, 0.0], [2.72, 4.711178, 0.0], [0.0, 0.0, 12.861]], "positions": [[0.0, 0.0, 0.0], [6.8, 3.925982, 2.1435], [1.36, 2.355589, 0.0], [5.44, 1.570393, 2.1435], [2.72, 0.0, 0.0], [4.08, 3.925982, 2.1435], [4.08, 2.355589, 0.0], [2.72, 1.570393, 2.1435], [0.0, 0.0, 4.287], [6.8, 3.925982, 6.4305], [1.36, 2.355589, 4.287], [5.44, 1.570393, 6.4305], [2.72, 0.0, 4.287], [4.08, 3.925982, 6.4305], [4.08, 2.355589, 4.287], [2.72, 1.570393, 6.4305], [0.0, 0.0, 8.574], [6.8, 3.925982, 10.7175], [1.36, 2.355589, 8.574], [5.44, 1.570393, 10.7175], [2.72, 0.0, 8.574], [4.08, 3.925982, 10.7175], [4.08, 2.355589, 8.574], [2.72, 1.570393, 10.7175]]}, "relaxed_by_dft_angstrom": {"symbols": ["In", "Ru", "Ru", "Ru", "Ru", "Ru", "Ru", "Ru", "Ru", "Ru", "Ru", "Ru", "Ru", "Ru", "Ru", "Ru", "Ru", "Ru", "Ru", "Ru", "Ru", "Ru", "Ru", "Ru"], "cell": [[5.44, 0.0, 0.0], [2.72, 4.711178, 0.0], [0.0, 0.0, 12.861]], "positions": [[-0.0, 0.0, -0.0], [6.775174, 3.911648, 2.231705], [1.368969, 2.350411, -0.0], [5.44, 1.59906, 2.231705], [2.72, 0.010356, -0.0], [4.104826, 3.911648, 2.231705], [4.071031, 2.350411, -0.0], [2.72, 1.570393, 2.129437], [-0.0, 0.0, 4.301845], [6.803129, 3.927788, 6.4305], [1.372819, 2.348188, 4.310352], [5.44, 1.56678, 6.4305], [2.72, 0.014802, 4.310352], [4.076871, 3.927788, 6.4305], [4.067181, 2.348188, 4.310352], [2.72, 1.570393, 6.4305], [-0.0, 0.0, 8.559155], [6.775174, 3.911648, 10.629295], [1.372819, 2.348188, 8.550648], [5.44, 1.59906, 10.629295], [2.72, 0.014802, 8.550648], [4.104826, 3.911648, 10.629295], [4.067181, 2.348188, 8.550648], [2.72, 1.570393, 10.731563]]}}, {"cell": "close-packed stack, one In in layer 1 from a fault", "k_mesh": [17, 17, 6], "energy_eV": -141096.04307688144, "stress_GPa": [[0.5757, 0.0085, 0.0265], [0.0085, 0.5855, -0.0153], [0.0265, -0.0153, -4.7727]], "total_site_moment_bohr_magnetons": 0.0, "start_made_by": "the ideal lattice", "start_angstrom": {"symbols": ["In", "Ru", "Ru", "Ru", "Ru", "Ru", "Ru", "Ru", "Ru", "Ru", "Ru", "Ru", "Ru", "Ru", "Ru", "Ru", "Ru", "Ru", "Ru", "Ru", "Ru", "Ru", "Ru", "Ru"], "cell": [[5.44, 0.0, 0.0], [2.72, 4.711178, 0.0], [-1.36, 0.785196, 12.861]], "positions": [[0.0, 0.0, 0.0], [6.8, 3.925982, 2.1435], [1.36, 2.355589, 0.0], [5.44, 1.570393, 2.1435], [2.72, 0.0, 0.0], [4.08, 3.925982, 2.1435], [4.08, 2.355589, 0.0], [2.72, 1.570393, 2.1435], [2.72, 4.711178, 4.287], [1.36, 3.925982, 6.4305], [1.36, 2.355589, 4.287], [-0.0, 1.570393, 6.4305], [5.44, 4.711178, 4.287], [4.08, 3.925982, 6.4305], [4.08, 2.355589, 4.287], [2.72, 1.570393, 6.4305], [2.72, 4.711178, 8.574], [1.36, 3.925982, 10.7175], [1.36, 2.355589, 8.574], [-0.0, 1.570393, 10.7175], [5.44, 4.711178, 8.574], [4.08, 3.925982, 10.7175], [4.08, 2.355589, 8.574], [2.72, 1.570393, 10.7175]]}, "relaxed_by_dft_angstrom": {"symbols": ["In", "Ru", "Ru", "Ru", "Ru", "Ru", "Ru", "Ru", "Ru", "Ru", "Ru", "Ru", "Ru", "Ru", "Ru", "Ru", "Ru", "Ru", "Ru", "Ru", "Ru", "Ru", "Ru", "Ru"], "cell": [[5.44, 0.0, 0.0], [2.72, 4.711178, 0.0], [-1.36, 0.785196, 12.861]], "positions": [[-0.008206, 0.004738, -0.042861], [6.792627, 3.921695, 2.243926], [1.341579, 2.366225, 0.053433], [5.440026, 1.578921, 2.243926], [2.711996, -0.034731, 0.054254], [4.085669, 3.922709, 2.244165], [4.106076, 2.379886, 0.054254], [2.723078, 1.568616, 2.158285], [2.721497, 4.710314, 4.307595], [1.360523, 3.931137, 6.434325], [1.367187, 2.35144, 4.316531], [-0.004203, 1.567363, 6.434325], [5.438616, 4.717563, 4.307993], [4.08118, 3.925301, 6.447138], [4.073779, 2.353595, 4.307993], [2.725402, 1.567274, 6.408893], [2.724226, 4.708738, 8.524902], [1.356191, 3.849515, 10.602106], [1.359592, 2.355824, 8.528026], [0.064317, 1.611925, 10.602106], [5.437609, 4.711364, 8.537126], [4.090141, 3.920127, 10.707697], [4.078643, 2.357567, 8.537126], [2.652455, 1.60939, 10.596736]]}}, {"cell": "close-packed stack, one In in layer 2 from a fault", "k_mesh": [17, 17, 6], "energy_eV": -141095.83176740413, "stress_GPa": [[0.9059, -0.095, -0.0613], [-0.095, 0.7962, 0.0354], [-0.0613, 0.0354, -5.3524]], "total_site_moment_bohr_magnetons": 0.0, "start_made_by": "the ideal lattice", "start_angstrom": {"symbols": ["Ru", "In", "Ru", "Ru", "Ru", "Ru", "Ru", "Ru", "Ru", "Ru", "Ru", "Ru", "Ru", "Ru", "Ru", "Ru", "Ru", "Ru", "Ru", "Ru", "Ru", "Ru", "Ru", "Ru"], "cell": [[5.44, 0.0, 0.0], [2.72, 4.711178, 0.0], [-1.36, 0.785196, 12.861]], "positions": [[0.0, 0.0, 0.0], [6.8, 3.925982, 2.1435], [1.36, 2.355589, 0.0], [5.44, 1.570393, 2.1435], [2.72, 0.0, 0.0], [4.08, 3.925982, 2.1435], [4.08, 2.355589, 0.0], [2.72, 1.570393, 2.1435], [2.72, 4.711178, 4.287], [1.36, 3.925982, 6.4305], [1.36, 2.355589, 4.287], [-0.0, 1.570393, 6.4305], [5.44, 4.711178, 4.287], [4.08, 3.925982, 6.4305], [4.08, 2.355589, 4.287], [2.72, 1.570393, 6.4305], [2.72, 4.711178, 8.574], [1.36, 3.925982, 10.7175], [1.36, 2.355589, 8.574], [-0.0, 1.570393, 10.7175], [5.44, 4.711178, 8.574], [4.08, 3.925982, 10.7175], [4.08, 2.355589, 8.574], [2.72, 1.570393, 10.7175]]}, "relaxed_by_dft_angstrom": {"symbols": ["Ru", "In", "Ru", "Ru", "Ru", "Ru", "Ru", "Ru", "Ru", "Ru", "Ru", "Ru", "Ru", "Ru", "Ru", "Ru", "Ru", "Ru", "Ru", "Ru", "Ru", "Ru", "Ru", "Ru"], "cell": [[5.44, 0.0, 0.0], [2.72, 4.711178, 0.0], [-1.36, 0.785196, 12.861]], "positions": [[0.066325, 0.048523, -0.061427], [6.800672, 3.925594, 2.125955], [1.35114, 2.273889, -0.061427], [5.426813, 1.578007, 2.179708], [2.645111, 0.043238, -0.060352], [4.080629, 3.90921, 2.179871], [4.085858, 2.352207, 0.073371], [2.73484, 1.578234, 2.179871], [2.742563, 4.722958, 4.367683], [1.361879, 3.924897, 6.423287], [1.36108, 2.330159, 4.367683], [-0.010857, 1.576661, 6.463237], [5.420914, 4.722198, 4.374805], [4.082408, 3.912606, 6.455019], [4.082089, 2.354383, 4.292085], [2.732788, 1.574996, 6.455019], [2.716657, 4.703853, 8.536812], [1.333963, 3.941014, 10.650342], [1.364672, 2.362146, 8.536812], [0.009956, 1.564645, 10.701438], [5.44149, 4.710318, 8.555656], [4.105526, 3.953133, 10.673989], [4.074236, 2.358917, 8.526574], [2.709249, 1.534711, 10.673989]]}}, {"cell": "close-packed stack, one In in layer 3 from a fault", "k_mesh": [17, 17, 6], "energy_eV": -141095.49220767702, "stress_GPa": [[1.1556, 0.0025, 0.0748], [0.0025, 1.1584, -0.0432], [0.0748, -0.0432, -6.0391]], "total_site_moment_bohr_magnetons": 0.0, "start_made_by": "the ideal lattice", "start_angstrom": {"symbols": ["Ru", "Ru", "Ru", "Ru", "Ru", "Ru", "Ru", "Ru", "In", "Ru", "Ru", "Ru", "Ru", "Ru", "Ru", "Ru", "Ru", "Ru", "Ru", "Ru", "Ru", "Ru", "Ru", "Ru"], "cell": [[5.44, 0.0, 0.0], [2.72, 4.711178, 0.0], [-1.36, 0.785196, 12.861]], "positions": [[0.0, 0.0, 0.0], [6.8, 3.925982, 2.1435], [1.36, 2.355589, 0.0], [5.44, 1.570393, 2.1435], [2.72, 0.0, 0.0], [4.08, 3.925982, 2.1435], [4.08, 2.355589, 0.0], [2.72, 1.570393, 2.1435], [2.72, 4.711178, 4.287], [1.36, 3.925982, 6.4305], [1.36, 2.355589, 4.287], [-0.0, 1.570393, 6.4305], [5.44, 4.711178, 4.287], [4.08, 3.925982, 6.4305], [4.08, 2.355589, 4.287], [2.72, 1.570393, 6.4305], [2.72, 4.711178, 8.574], [1.36, 3.925982, 10.7175], [1.36, 2.355589, 8.574], [-0.0, 1.570393, 10.7175], [5.44, 4.711178, 8.574], [4.08, 3.925982, 10.7175], [4.08, 2.355589, 8.574], [2.72, 1.570393, 10.7175]]}, "relaxed_by_dft_angstrom": {"symbols": ["Ru", "Ru", "Ru", "Ru", "Ru", "Ru", "Ru", "Ru", "In", "Ru", "Ru", "Ru", "Ru", "Ru", "Ru", "Ru", "Ru", "Ru", "Ru", "Ru", "Ru", "Ru", "Ru", "Ru"], "cell": [[5.44, 0.0, 0.0], [2.72, 4.711178, 0.0], [-1.36, 0.785196, 12.861]], "positions": [[0.013338, -0.0077, 0.038526], [6.785502, 3.920663, 2.092106], [1.340348, 2.366936, 0.011299], [5.437357, 1.585608, 2.092106], [2.707013, -0.025277, 0.01498], [4.094576, 3.917567, 2.092952], [4.095398, 2.379475, 0.01498], [2.72026, 1.570243, 2.181367], [2.720015, 4.711169, 4.312885], [1.332822, 3.912408, 6.516234], [1.368502, 2.350681, 4.277621], [-0.001834, 1.600717, 6.516234], [5.439744, 4.721806, 4.278323], [4.106801, 3.910508, 6.520102], [4.070668, 2.350497, 4.278323], [2.721662, 1.569433, 6.41552], [2.71851, 4.712038, 8.558515], [1.343891, 3.88808, 10.674272], [1.374643, 2.347135, 8.567621], [0.024769, 1.603294, 10.674272], [5.442212, 4.727735, 8.568579], [4.099117, 3.914944, 10.688664], [4.066767, 2.345395, 8.568579], [2.697921, 1.58314, 10.655942]]}}], "run_times": ["r²SCAN lattice constants in the DFT code (2 atoms): 54 s on 16 vCPUs (Intel Xeon).", "r²SCAN equation of state in the DFT code (2 atoms): 19 s on 16 vCPUs (AMD EPYC).", "vibrations with the learned potential PET-OMat (96 atoms): 56 s on 16 vCPUs (AMD EPYC).", "search for sites, and vibrations, with the learned potential PET-OMat (96 atoms): 83 s on 16 vCPUs (AMD EPYC).", "r²SCAN relaxation, 4 runs (24 to 96 atoms): 39 to 433 s each on 16 vCPUs (AMD EPYC, Intel Xeon).", "r²SCAN relaxation, 4 runs (24 atoms): 171 to 686 s each on 60 vCPUs (AMD EPYC).", "search for states of lower symmetry with the learned potential PET-OMat (24 atoms): 23 s on 16 vCPUs (AMD EPYC)."]}